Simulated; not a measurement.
{"formula": "C14H18Cl4", "space_group": "P2_1/c", "property": "spin–orbit splittings at the band edges", "method": {"name": "r²SCAN with spin–orbit coupling", "program": "dft", "known_error": "In our tests on 11 semiconductors with no atom heavier than tellurium, r²SCAN's split-off energies were typically 5% under the measured ones (in Carrier and Wei, arXiv:cond-mat/0403409), while its gaps are usually too narrow, and its spin splittings have had only one test against measurement (Sakano et al., arXiv:1205.3005)."}, "notes": ["The bands, and so the gap, were made self-consistent with spin–orbit coupling, with no atom moved.", "The crystal has an inversion, which with time reversal keeps every level twofold, so no band's spins are split.", "Coordinates of k are in the reciprocal axes of the conventional cell.", "The remaining notes are on the crystal's structure and ground state.", "In a crystal of molecules, the gap in r²SCAN+rVV10 was typically 35 to 45% narrower than by G₀W₀ in our tests."], "structure": {"cell": {"a": 6.398, "b": 14.456, "c": 8.145, "beta": 106.28}, "sites": [["C", "4e", 0.0241, 0.0146, 0.1723], ["C", "4e", 0.1669, 0.5409, 0.4484], ["C", "4e", 0.194, 0.5265, 0.6225], ["C", "4e", 0.2206, 0.6934, 0.852], ["C", "4e", 0.369, 0.1779, 0.5773], ["C", "4e", 0.4007, 0.555, 0.7524], ["C", "4e", 0.4124, 0.659, 0.7948], ["H", "4e", 0.0425, 0.0262, 0.3073], ["H", "4e", 0.067, 0.6803, 0.7556], ["H", "4e", 0.2334, 0.7332, 0.3828], ["H", "4e", 0.2375, 0.1485, 0.621], ["H", "4e", 0.2976, 0.573, 0.4076], ["H", "4e", 0.3605, 0.1509, 0.4505], ["H", "4e", 0.4057, 0.6973, 0.6773], ["H", "4e", 0.42, 0.5154, 0.87], ["H", "4e", 0.4597, 0.0386, 0.7949], ["Cl", "4e", 0.2027, 0.6351, 0.0448], ["Cl", "4e", 0.3104, 0.2, 0.0496]], "relaxed_in": "r²SCAN+rVV10", "starting_structure": "a measured one from the Crystallography Open Database"}, "values": {"r²SCAN_gap_without_the_coupling_eV": 4.59, "r²SCAN_gap_with_the_coupling_eV": 4.59, "valence_top_at": "Γ", "conduction_bottom_at": "near k = (0.49, 0.08, −0.08)", "valence_spin_splitting_meV": 0, "valence_spin_splitting_coefficient_α_eV_Å": 0, "conduction_spin_splitting_meV": 0, "conduction_spin_splitting_coefficient_α_eV_Å": 0}, "ground_state": {"method": "r²SCAN+rVV10", "program": "dft", "energy_above_hull_meV_per_atom": 92, "magnetic_order": "none"}, "notes_on_the_results": {"notes": ["Without the coupling, neither edge is a threefold level that lies clear of the other bands, so no split-off energy is given.", "The remaining notes are on the crystal's structure and ground state.", "Its volume ends 7% smaller than in the measured structure from which it began. The calculation leaves out thermal and zero-point expansion."]}, "run_times": {"this_property": ["r²SCAN single point, 2 runs (72 atoms): 6 s (12 k-points) and 19 s (60 k-points) on 16 vCPUs (AMD EPYC).", "r²SCAN single point with band energies, 2 runs (72 atoms, 12 k-points): 15 s (bands at 22 k-points) and 29 s (bands at 81 k-points) on 16 vCPUs (AMD EPYC).", "r²SCAN+SOC single point with band energies (72 atoms, 12 k-points, with a search for the band edges over many further k-points): 44 s on 16 vCPUs (AMD EPYC).", "Together these used 30 vCPU-minutes."]}}